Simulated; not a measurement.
{"material": "amorphous Tm₂O₃ on InP", "family": "amorphous insulators on silicon, germanium and other cubic channels", "design": {"channel": "InP", "host": "Tm", "guest": null, "share": 0.4, "nitrogen": 0}, "what": "one periodic stack of amorphous Tm₂O₃ and InP(001), with two interfaces", "formula": "In48Tm54O93P40", "method": "A stack is periodic, with two abrupt interfaces on InP(001), and has no native oxide, interlayer, hydrogen or fixed charge. Both of the channel's faces end in In. The insulator has just enough extra anions to take the electrons of the faces' cut bonds. The insulator was melted and quenched between the faces by the learned potential PET-MAD, with every mass set to 25 u, under restraints that keep the channel whole, its back bonds free of anions, the anions apart and the film unpolarised. Then r²SCAN relaxed it for up to about eight steps at one k-point, with the channel's inner planes held, and lined up the two sides by the potentials at their atoms. The insulator's edges are medians over 6 cells of the glass alone, which PET-MAD quenched and r²SCAN relaxed. They are from PBE0 with 1/ε∞ of exact exchange, in one snapshot of PET-MAD's zero-point and 300 K vibrations. The channel's edges are HSE06's at r²SCAN's lattice, with the valence edge raised as spin–orbit coupling raises r²SCAN's. The code is our DFT code, but for the channel's lattice and spin–orbit shift and the glass's ε∞, which are VASP's.", "check_against_measurements": {"summary": "This method failed its check, against internal photoemission from one group on 12 channels and photoemission from seven groups on silicon. Between channels, a change in the insulator's conduction edge over the channel's valence edge was 0.68 eV off (root mean square), where 0.5 was allowed and predicting no change gives 0.70. A change of insulator was 0.69 eV off for electrons, against 0.64, and 0.87 for holes, against 0.92. Without silica, both were about twice as far off as predicting no change. Against internal photoemission, the conduction edges of insulators other than silica lay 0.5 eV too low on silicon, on average, and 0.5 eV too high on germanium. Barriers for holes were 0.7 eV too high on average, and Al₂O₃'s and HfO₂'s on silicon 0.9 to 2.3 eV too high. Nine of the alloy channels weren't compared, SiGe among them. The channel's gap, which the barrier for electrons subtracts, is unchecked, as are the density, the permittivity and the bonds.", "properties": {}}, "known_limit": "Where our DFT code holds a lanthanide's 4f shell in the core, it uses pslibrary's PAW files with an added f projector. That projector was set by agreement with VASP, so a repeat in VASP isn't wholly independent.", "caveats": ["The potential feels no long-range field, and it sets where the ions near the interface end up, and so the interface's dipole. Melting eight pairs again in r²SCAN moved their mean barriers by up to 0.7 eV, and the standard errors leave that out.", "A stack has a gap if r²SCAN gives it over 0.3 eV at its one k-point. The others are averaged in, and the mean is unsound if they are the majority.", "The learned potential treated Tm as Lu. DFT has Tm with its 4f shell in the core, so the edges leave out any 4f levels.", "By our own rule, a cell is partly crystallised if its cations' strongest Bragg peak is over half a perfect crystal's. Glassy ones have 0.15 to 0.4 of it, and some lie between.", "The hybrid's gaps of these glasses can miss those of real films by about 2 eV either way. Silica's is 9.9 eV against a measured 8.9 (Afanas'ev and Stesmans, 2000)."], "this_stack": {"electron_barrier_ev": 1.895, "hole_barrier_ev": 2.433, "r2scan_gap_at_one_k_point_ev": 1.794}, "mean_of_all_stacks": {"electron_barrier_ev": 2.398, "hole_barrier_ev": 1.93, "percent_with_a_gap": 100.0}, "partly_crystallised": false, "strongest_bragg_peak_of_the_cations": 0.292, "mean_atom_of_the_channel_faces": {"bonds_to_insulator_anions": 2.625, "bonds_to_insulator_cations": 0.312, "bonds_along_the_face": 0.0, "share_with_under_four_bonds": 0.0}, "largest_force_left_ev_angstrom": 0.067, "quench_ps": 13.8, "structure_from_learned_potential": {"lattice_angstrom": [[11.81, 0.0, 0.0], [0.0, 11.81, 0.0], [0.0, 0.0, 31.343]], "sites_fractional": [["In", 0.9888, 0.999, 0.4633], ["In", 0.273, 0.2895, 0.4707], ["In", 0.9976, 0.503, 0.469], ["In", 0.2425, 0.7374, 0.4639], ["In", 0.5243, 0.0116, 0.4699], ["In", 0.7313, 0.2492, 0.4741], ["In", 0.5038, 0.5064, 0.4702], ["In", 0.7402, 0.737, 0.4852], ["P", 0.1257, 0.3785, 0.422], ["P", 0.3829, 0.136, 0.4288], ["P", 0.1317, 0.8834, 0.4232], ["P", 0.3792, 0.6251, 0.4202], ["P", 0.619, 0.3737, 0.4222], ["P", 0.8655, 0.1332, 0.4222], ["P", 0.6309, 0.8656, 0.4269], ["P", 0.8684, 0.6318, 0.4264], ["In", 0.9993, 0.2511, 0.3761], ["In", 0.2591, 0.0102, 0.3774], ["In", 0.9975, 0.7491, 0.3778], ["In", 0.2503, 0.5008, 0.3749], ["In", 0.5003, 0.2507, 0.3753], ["In", 0.7474, 0.9958, 0.3774], ["In", 0.5051, 0.7546, 0.3762], ["In", 0.7511, 0.5014, 0.3783], ["P", 0.125, 0.125, 0.3297], ["P", 0.375, 0.375, 0.3297], ["P", 0.125, 0.625, 0.3297], ["P", 0.375, 0.875, 0.3297], ["P", 0.625, 0.125, 0.3297], ["P", 0.875, 0.375, 0.3297], ["P", 0.625, 0.625, 0.3297], ["P", 0.875, 0.875, 0.3297], ["In", 0.0, 0.0, 0.2826], ["In", 0.25, 0.25, 0.2826], ["In", 0.0, 0.5, 0.2826], ["In", 0.25, 0.75, 0.2826], ["In", 0.5, 0.0, 0.2826], ["In", 0.75, 0.25, 0.2826], ["In", 0.5, 0.5, 0.2826], ["In", 0.75, 0.75, 0.2826], ["P", 0.125, 0.375, 0.2355], ["P", 0.375, 0.125, 0.2355], ["P", 0.125, 0.875, 0.2355], ["P", 0.375, 0.625, 0.2355], ["P", 0.625, 0.375, 0.2355], ["P", 0.875, 0.125, 0.2355], ["P", 0.625, 0.875, 0.2355], ["P", 0.875, 0.625, 0.2355], ["In", 0.0, 0.25, 0.1884], ["In", 0.25, 0.0, 0.1884], ["In", 0.0, 0.75, 0.1884], ["In", 0.25, 0.5, 0.1884], ["In", 0.5, 0.25, 0.1884], ["In", 0.75, 0.0, 0.1884], ["In", 0.5, 0.75, 0.1884], ["In", 0.75, 0.5, 0.1884], ["P", 0.125, 0.125, 0.1413], ["P", 0.375, 0.375, 0.1413], ["P", 0.125, 0.625, 0.1413], ["P", 0.375, 0.875, 0.1413], ["P", 0.625, 0.125, 0.1413], ["P", 0.875, 0.375, 0.1413], ["P", 0.625, 0.625, 0.1413], ["P", 0.875, 0.875, 0.1413], ["In", 0.9899, 0.0064, 0.0932], ["In", 0.2514, 0.2497, 0.0937], ["In", 0.0008, 0.4898, 0.092], ["In", 0.2545, 0.7473, 0.0979], ["In", 0.5015, 0.9979, 0.0934], ["In", 0.758, 0.2424, 0.092], ["In", 0.5074, 0.4957, 0.0936], ["In", 0.7581, 0.7389, 0.0918], ["P", 0.1373, 0.3772, 0.0432], ["P", 0.3696, 0.1181, 0.0473], ["P", 0.1172, 0.8619, 0.054], ["P", 0.3869, 0.6347, 0.0518], ["P", 0.6316, 0.3673, 0.0428], ["P", 0.8863, 0.1332, 0.0386], ["P", 0.6296, 0.8683, 0.0463], ["P", 0.8675, 0.596, 0.0407], ["In", 0.0924, 0.2319, 0.984], ["In", 0.232, 0.9809, 0.004], ["In", 0.0253, 0.7149, 0.0056], ["In", 0.2677, 0.5277, 0.999], ["In", 0.4859, 0.2582, 0.0004], ["In", 0.7266, 0.0192, 0.0025], ["In", 0.4871, 0.7684, 0.9969], ["In", 0.769, 0.4334, 0.983], ["O", 0.6971, 0.2808, 0.6332], ["Tm", 0.0323, 0.4873, 0.5977], ["O", 0.2723, 0.7628, 0.6163], ["Tm", 0.7521, 0.4805, 0.5397], ["O", 0.2642, 0.4784, 0.7061], ["O", 0.8459, 0.0995, 0.6014], ["O", 0.1553, 0.4365, 0.8445], ["O", 0.6553, 0.8307, 0.8236], ["O", 0.2437, 0.1282, 0.9581], ["O", 0.5319, 0.7077, 0.6648], ["Tm", 0.5587, 0.948, 0.5699], ["O", 0.5363, 0.0269, 0.8839], ["Tm", 0.0757, 0.7719, 0.8423], ["O", 0.6287, 0.4879, 0.5924], ["O", 0.1301, 0.9018, 0.9506], ["O", 0.1961, 0.6774, 0.8768], ["O", 0.1249, 0.8953, 0.5532], ["O", 0.3042, 0.1716, 0.8723], ["Tm", 0.305, 0.5508, 0.8415], ["O", 0.0969, 0.2951, 0.7716], ["O", 0.9097, 0.8782, 0.5806], ["O", 0.831, 0.6561, 0.7559], ["Tm", 0.9906, 0.2802, 0.5303], ["Tm", 0.048, 0.5131, 0.9024], ["Tm", 0.8971, 0.5593, 0.698], ["Tm", 0.3846, 0.8136, 0.6631], ["Tm", 0.4249, 0.0522, 0.9385], ["Tm", 0.7277, 0.9537, 0.7783], ["O", 0.0112, 0.1096, 0.9421], ["O", 0.6231, 0.1135, 0.7849], ["Tm", 0.7783, 0.6838, 0.9474], ["O", 0.3552, 0.3816, 0.9818], ["O", 0.4342, 0.9474, 0.5223], ["O", 0.0385, 0.5074, 0.742], ["O", 0.7355, 0.4632, 0.7009], ["O", 0.8214, 0.9071, 0.717], ["Tm", 0.2179, 0.2686, 0.8197], ["O", 0.89, 0.8714, 0.4929], ["O", 0.3826, 0.6597, 0.9548], ["Tm", 0.1805, 0.6274, 0.734], ["O", 0.0443, 0.23, 0.5943], ["O", 0.886, 0.3891, 0.5791], ["O", 0.5921, 0.9009, 0.7349], ["O", 0.3297, 0.6222, 0.7765], ["Tm", 0.1705, 0.0864, 0.6757], ["O", 0.9278, 0.3957, 0.867], ["O", 0.9617, 0.0916, 0.522], ["Tm", 0.6641, 0.1676, 0.9118], ["O", 0.1163, 0.76, 0.7768], ["O", 0.3535, 0.4345, 0.5014], ["O", 0.4, 0.8984, 0.7844], ["O", 0.5796, 0.3603, 0.7634], ["Tm", 0.6983, 0.0881, 0.6418], ["O", 0.8076, 0.7836, 0.8928], ["O", 0.6404, 0.5879, 0.4981], ["O", 0.476, 0.233, 0.9315], ["O", 0.5877, 0.1013, 0.9754], ["O", 0.3871, 0.4603, 0.8916], ["Tm", 0.4276, 0.4829, 0.7468], ["O", 0.025, 0.9295, 0.8739], ["O", 0.2213, 0.4496, 0.5979], ["Tm", 0.1616, 0.0479, 0.9001], ["O", 0.2324, 0.0831, 0.6098], ["Tm", 0.2581, 0.7802, 0.9301], ["O", 0.7112, 0.5603, 0.8371], ["O", 0.0442, 0.6644, 0.5934], ["O", 0.6456, 0.2968, 0.8562], ["Tm", 0.5008, 0.2706, 0.8137], ["O", 0.68, 0.9026, 0.6294], ["Tm", 0.0114, 0.0272, 0.8139], ["Tm", 0.9503, 0.2363, 0.8975], ["Tm", 0.9327, 0.9356, 0.9321], ["O", 0.0221, 0.6951, 0.6917], ["O", 0.2464, 0.2595, 0.6694], ["Tm", 0.5781, 0.3068, 0.585], ["O", 0.5394, 0.1393, 0.6857], ["O", 0.8691, 0.3747, 0.4906], ["O", 0.4534, 0.6722, 0.8548], ["Tm", 0.3679, 0.0124, 0.8378], ["Tm", 0.2218, 0.2526, 0.5844], ["O", 0.3301, 0.0025, 0.6983], ["Tm", 0.6441, 0.2977, 0.7003], ["Tm", 0.0332, 0.0293, 0.5876], ["O", 0.8654, 0.0876, 0.7773], ["O", 0.5593, 0.6074, 0.7558], ["O", 0.7841, 0.3002, 0.9363], ["O", 0.3649, 0.3887, 0.8026], ["Tm", 0.4791, 0.0452, 0.7421], ["O", 0.5661, 0.113, 0.5949], ["O", 0.7555, 0.9953, 0.9334], ["O", 0.6615, 0.5244, 0.9364], ["O", 0.5001, 0.4252, 0.6802], ["Tm", 0.623, 0.5501, 0.6549], ["Tm", 0.9197, 0.0678, 0.7132], ["Tm", 0.7561, 0.4378, 0.8843], ["O", 0.7853, 0.174, 0.6937], ["O", 0.3126, 0.9377, 0.8966], ["Tm", 0.2988, 0.8668, 0.5614], ["Tm", 0.8114, 0.7089, 0.8301], ["Tm", 0.6504, 0.8816, 0.8927], ["O", 0.0576, 0.9586, 0.6511], ["O", 0.1384, 0.6237, 0.9644], ["Tm", 0.6779, 0.807, 0.6871], ["O", 0.9738, 0.6235, 0.8447], ["O", 0.9026, 0.8609, 0.8042], ["Tm", 0.4971, 0.7415, 0.7954], ["Tm", 0.9974, 0.4345, 0.8033], ["O", 0.655, 0.3277, 0.5264], ["O", 0.1926, 0.9746, 0.8188], ["O", 0.7744, 0.6683, 0.6542], ["O", 0.8192, 0.1432, 0.8658], ["Tm", 0.9547, 0.8004, 0.7427], ["Tm", 0.4126, 0.1077, 0.6361], ["Tm", 0.7666, 0.2182, 0.8078], ["O", 0.0719, 0.168, 0.8521], ["O", 0.984, 0.4266, 0.6605], ["O", 0.8409, 0.6555, 0.5411], ["O", 0.1078, 0.6433, 0.4934], ["Tm", 0.5014, 0.591, 0.9123], ["O", 0.0661, 0.9807, 0.7421], ["O", 0.4018, 0.2771, 0.6037], ["O", 0.3817, 0.147, 0.7888], ["O", 0.832, 0.374, 0.7841], ["O", 0.2393, 0.7774, 0.7014], ["O", 0.6014, 0.7574, 0.9391], ["O", 0.0764, 0.4475, 0.5305], ["O", 0.0234, 0.1951, 0.6851], ["Tm", 0.2372, 0.544, 0.5357], ["Tm", 0.7825, 0.7632, 0.5933], ["O", 0.67, 0.0803, 0.5031], ["Tm", 0.3157, 0.3161, 0.9209], ["Tm", 0.1079, 0.3523, 0.7081], ["Tm", 0.7057, 0.5055, 0.7707], ["O", 0.4247, 0.9315, 0.6133], ["Tm", 0.107, 0.7825, 0.6414], ["Tm", 0.8913, 0.2698, 0.6344], ["Tm", 0.2285, 0.899, 0.756], ["Tm", 0.0046, 0.7617, 0.5354], ["O", 0.6895, 0.8455, 0.542], ["O", 0.8821, 0.5355, 0.9344], ["O", 0.3762, 0.897, 0.9762], ["O", 0.1076, 0.3427, 0.9295], ["O", 0.8976, 0.8004, 0.9734], ["O", 0.3072, 0.7128, 0.5257], ["Tm", 0.8093, 0.9952, 0.537], ["O", 0.1778, 0.2295, 0.5208], ["Tm", 0.3382, 0.4047, 0.6503]]}, "structure_after_r2scan": {"lattice_angstrom": [[11.81, 0.0, 0.0], [0.0, 11.81, 0.0], [0.0, 0.0, 31.343]], "sites_fractional": [["In", 0.9873, 0.0024, 0.464], ["In", 0.2715, 0.2936, 0.4705], ["In", 0.9965, 0.5076, 0.4694], ["In", 0.242, 0.74, 0.4642], ["In", 0.5213, 0.0153, 0.4697], ["In", 0.7274, 0.2532, 0.475], ["In", 0.5048, 0.5075, 0.4706], ["In", 0.7384, 0.7435, 0.4863], ["P", 0.1235, 0.382, 0.4222], ["P", 0.3809, 0.1396, 0.4287], ["P", 0.1311, 0.8868, 0.424], ["P", 0.3785, 0.6264, 0.421], ["P", 0.6184, 0.3759, 0.422], ["P", 0.8622, 0.1357, 0.4233], ["P", 0.629, 0.8685, 0.4276], ["P", 0.8661, 0.6358, 0.4272], ["In", 0.9992, 0.251, 0.3766], ["In", 0.2596, 0.0107, 0.3774], ["In", 0.9978, 0.7499, 0.3784], ["In", 0.2513, 0.5015, 0.3751], ["In", 0.5006, 0.2514, 0.3752], ["In", 0.747, 0.9962, 0.3777], ["In", 0.505, 0.7549, 0.3765], ["In", 0.7524, 0.5029, 0.3786], ["P", 0.125, 0.125, 0.3297], ["P", 0.375, 0.375, 0.3297], ["P", 0.125, 0.625, 0.3297], ["P", 0.375, 0.875, 0.3297], ["P", 0.625, 0.125, 0.3297], ["P", 0.875, 0.375, 0.3297], ["P", 0.625, 0.625, 0.3297], ["P", 0.875, 0.875, 0.3297], ["In", 0.0, 0.0, 0.2826], ["In", 0.25, 0.25, 0.2826], ["In", 0.0, 0.5, 0.2826], ["In", 0.25, 0.75, 0.2826], ["In", 0.5, 0.0, 0.2826], ["In", 0.75, 0.25, 0.2826], ["In", 0.5, 0.5, 0.2826], ["In", 0.75, 0.75, 0.2826], ["P", 0.125, 0.375, 0.2355], ["P", 0.375, 0.125, 0.2355], ["P", 0.125, 0.875, 0.2355], ["P", 0.375, 0.625, 0.2355], ["P", 0.625, 0.375, 0.2355], ["P", 0.875, 0.125, 0.2355], ["P", 0.625, 0.875, 0.2355], ["P", 0.875, 0.625, 0.2355], ["In", 0.0, 0.25, 0.1884], ["In", 0.25, 0.0, 0.1884], ["In", 0.0, 0.75, 0.1884], ["In", 0.25, 0.5, 0.1884], ["In", 0.5, 0.25, 0.1884], ["In", 0.75, 0.0, 0.1884], ["In", 0.5, 0.75, 0.1884], ["In", 0.75, 0.5, 0.1884], ["P", 0.125, 0.125, 0.1413], ["P", 0.375, 0.375, 0.1413], ["P", 0.125, 0.625, 0.1413], ["P", 0.375, 0.875, 0.1413], ["P", 0.625, 0.125, 0.1413], ["P", 0.875, 0.375, 0.1413], ["P", 0.625, 0.625, 0.1413], ["P", 0.875, 0.875, 0.1413], ["In", 0.9884, 0.0079, 0.0934], ["In", 0.2498, 0.2522, 0.094], ["In", 0.9998, 0.491, 0.0924], ["In", 0.2534, 0.7485, 0.0981], ["In", 0.5, 0.9997, 0.0936], ["In", 0.7574, 0.2435, 0.0921], ["In", 0.5058, 0.4969, 0.094], ["In", 0.7565, 0.7409, 0.0921], ["P", 0.1389, 0.3839, 0.0441], ["P", 0.3691, 0.1225, 0.0479], ["P", 0.117, 0.8648, 0.0548], ["P", 0.3888, 0.639, 0.0526], ["P", 0.6307, 0.3712, 0.0442], ["P", 0.8879, 0.1371, 0.0391], ["P", 0.63, 0.8724, 0.0466], ["P", 0.866, 0.5979, 0.0415], ["In", 0.0951, 0.2405, 0.9849], ["In", 0.2291, 0.9878, 0.0053], ["In", 0.0224, 0.7199, 0.007], ["In", 0.2673, 0.5358, 1.0], ["In", 0.4836, 0.266, 0.0016], ["In", 0.7243, 0.0268, 0.0035], ["In", 0.4853, 0.7747, 0.9979], ["In", 0.7657, 0.4426, 0.9849], ["O", 0.6944, 0.2891, 0.6346], ["Tm", 0.0306, 0.4932, 0.5973], ["O", 0.2716, 0.7694, 0.6173], ["Tm", 0.751, 0.4864, 0.5395], ["O", 0.262, 0.489, 0.7067], ["O", 0.8436, 0.1071, 0.6021], ["O", 0.1557, 0.4477, 0.8464], ["O", 0.6565, 0.8414, 0.8253], ["O", 0.2435, 0.1374, 0.9596], ["O", 0.5293, 0.7162, 0.6663], ["Tm", 0.558, 0.96, 0.5683], ["O", 0.5346, 0.0381, 0.8853], ["Tm", 0.0798, 0.7894, 0.8423], ["O", 0.6269, 0.4949, 0.5929], ["O", 0.1281, 0.911, 0.9518], ["O", 0.1939, 0.6884, 0.878], ["O", 0.1213, 0.8973, 0.5596], ["O", 0.3036, 0.1812, 0.8732], ["Tm", 0.3041, 0.5638, 0.842], ["O", 0.0946, 0.3113, 0.7733], ["O", 0.9073, 0.884, 0.5823], ["O", 0.8277, 0.6651, 0.7569], ["Tm", 0.9884, 0.2848, 0.5296], ["Tm", 0.0501, 0.5271, 0.9041], ["Tm", 0.8946, 0.5667, 0.6973], ["Tm", 0.383, 0.8252, 0.6638], ["Tm", 0.4233, 0.0615, 0.9412], ["Tm", 0.7282, 0.9648, 0.7796], ["O", 0.0118, 0.1203, 0.9432], ["O", 0.6224, 0.1246, 0.7858], ["Tm", 0.7779, 0.6948, 0.9498], ["O", 0.3543, 0.3898, 0.9826], ["O", 0.4297, 0.9537, 0.522], ["O", 0.0353, 0.5204, 0.742], ["O", 0.7333, 0.4719, 0.7023], ["O", 0.8205, 0.916, 0.7181], ["Tm", 0.2158, 0.2817, 0.8205], ["O", 0.8896, 0.8758, 0.4942], ["O", 0.3817, 0.6675, 0.9554], ["Tm", 0.1776, 0.6398, 0.7331], ["O", 0.0415, 0.2394, 0.5939], ["O", 0.8827, 0.3962, 0.5793], ["O", 0.5914, 0.9079, 0.7376], ["O", 0.3271, 0.6352, 0.7766], ["Tm", 0.1683, 0.0967, 0.6798], ["O", 0.9294, 0.4087, 0.8691], ["O", 0.9637, 0.0945, 0.5228], ["Tm", 0.6628, 0.179, 0.9136], ["O", 0.1122, 0.7734, 0.7757], ["O", 0.3533, 0.4367, 0.5019], ["O", 0.3993, 0.9113, 0.7853], ["O", 0.5788, 0.3713, 0.7653], ["Tm", 0.6955, 0.0948, 0.6435], ["O", 0.809, 0.7961, 0.8953], ["O", 0.6382, 0.594, 0.4985], ["O", 0.4753, 0.2427, 0.9328], ["O", 0.5862, 0.1102, 0.977], ["O", 0.3863, 0.472, 0.8921], ["Tm", 0.4254, 0.4941, 0.7476], ["O", 0.0208, 0.943, 0.8753], ["O", 0.2189, 0.455, 0.5981], ["Tm", 0.1607, 0.057, 0.9013], ["O", 0.227, 0.0916, 0.6123], ["Tm", 0.2571, 0.7891, 0.9321], ["O", 0.7099, 0.5737, 0.8391], ["O", 0.0411, 0.6704, 0.594], ["O", 0.6453, 0.3072, 0.8581], ["Tm", 0.4991, 0.2815, 0.8158], ["O", 0.6768, 0.9097, 0.6306], ["Tm", 0.0123, 0.0408, 0.8147], ["Tm", 0.9505, 0.2479, 0.8991], ["Tm", 0.9321, 0.9457, 0.934], ["O", 0.0189, 0.7051, 0.6911], ["O", 0.2463, 0.2677, 0.6729], ["Tm", 0.5755, 0.3127, 0.5857], ["O", 0.5386, 0.1476, 0.6871], ["O", 0.8647, 0.3801, 0.4913], ["O", 0.4516, 0.6842, 0.855], ["Tm", 0.3687, 0.0215, 0.8402], ["Tm", 0.2196, 0.2588, 0.5842], ["O", 0.3339, 0.0103, 0.6984], ["Tm", 0.6418, 0.3051, 0.7019], ["Tm", 0.031, 0.0387, 0.5905], ["O", 0.8652, 0.0974, 0.778], ["O", 0.5573, 0.6184, 0.7566], ["O", 0.7846, 0.3117, 0.9378], ["O", 0.3639, 0.401, 0.8036], ["Tm", 0.4789, 0.0548, 0.7439], ["O", 0.5638, 0.1222, 0.5968], ["O", 0.754, 0.0068, 0.9348], ["O", 0.6609, 0.5337, 0.9389], ["O", 0.4977, 0.4334, 0.6817], ["Tm", 0.6202, 0.5573, 0.6557], ["Tm", 0.9212, 0.0761, 0.7133], ["Tm", 0.7575, 0.4501, 0.8859], ["O", 0.7841, 0.1819, 0.6948], ["O", 0.3127, 0.9474, 0.8989], ["Tm", 0.2975, 0.8719, 0.5621], ["Tm", 0.8127, 0.7212, 0.8329], ["Tm", 0.6504, 0.893, 0.8944], ["O", 0.0494, 0.9712, 0.6548], ["O", 0.1373, 0.633, 0.9651], ["Tm", 0.6758, 0.8144, 0.6885], ["O", 0.9769, 0.6355, 0.8435], ["O", 0.9031, 0.8712, 0.8049], ["Tm", 0.4985, 0.7545, 0.7957], ["Tm", 0.9965, 0.4537, 0.8053], ["O", 0.6489, 0.335, 0.526], ["O", 0.1904, 0.9718, 0.822], ["O", 0.7711, 0.676, 0.6561], ["O", 0.8194, 0.1551, 0.8671], ["Tm", 0.9468, 0.8015, 0.7437], ["Tm", 0.4095, 0.1143, 0.6377], ["Tm", 0.7664, 0.23, 0.809], ["O", 0.0737, 0.1784, 0.8535], ["O", 0.9818, 0.4357, 0.6607], ["O", 0.8397, 0.6612, 0.5416], ["O", 0.1068, 0.648, 0.4937], ["Tm", 0.5026, 0.6024, 0.9127], ["O", 0.0819, 0.0168, 0.7435], ["O", 0.3986, 0.2835, 0.6053], ["O", 0.3805, 0.1569, 0.7902], ["O", 0.8311, 0.3885, 0.7873], ["O", 0.2345, 0.7913, 0.7012], ["O", 0.5994, 0.7673, 0.9398], ["O", 0.0749, 0.4527, 0.5304], ["O", 0.0202, 0.2084, 0.6847], ["Tm", 0.2364, 0.5472, 0.5351], ["Tm", 0.7801, 0.7689, 0.5942], ["O", 0.6622, 0.0818, 0.5066], ["Tm", 0.3141, 0.3271, 0.9215], ["Tm", 0.105, 0.3634, 0.7091], ["Tm", 0.7037, 0.5168, 0.7725], ["O", 0.4231, 0.9401, 0.6126], ["Tm", 0.1031, 0.7947, 0.6403], ["Tm", 0.8885, 0.2786, 0.6349], ["Tm", 0.2281, 0.9104, 0.7569], ["Tm", 0.0036, 0.7666, 0.5359], ["O", 0.6881, 0.8507, 0.5428], ["O", 0.8827, 0.5511, 0.934], ["O", 0.3735, 0.9032, 0.9783], ["O", 0.1089, 0.3547, 0.9314], ["O", 0.8963, 0.8114, 0.9763], ["O", 0.3042, 0.718, 0.5262], ["Tm", 0.8096, 0.0017, 0.5382], ["O", 0.1755, 0.235, 0.5205], ["Tm", 0.3356, 0.4118, 0.6512]]}, "definitions": "The barrier for holes is the channel's valence edge less the insulator's, and that for electrons is the insulator's conduction edge less the channel's. By our own rule, the glass's valence edge passes over one filled level for every 20 anions, which in oxides usually puts it 0.2 to 0.7 eV under the highest, and with nitrogen can put it further. Its conduction edge passes over up to as many empty levels that are spread over fewer than ten atoms.", "run_times": ["r²SCAN and HSE06 on the channel's crystal in our DFT code (8 atoms): 28 s on 16 vCPUs (AMD EPYC).", "melt, quench and vibrations of the glass with PET-MAD, 6 runs (100 atoms): 1,040 to 2,305 s each on 4 vCPUs (AMD EPYC, Intel Xeon).", "r²SCAN relaxation of the glass in our DFT code, 6 runs (100 atoms): 101 to 878 s each on 16 vCPUs (AMD EPYC, Intel Xeon).", "levels of the glass in our DFT code, once with HSE06 and twice with dielectric-dependent PBE0, 6 runs (100 atoms): 205 to 472 s each on 16 vCPUs (AMD EPYC, Intel Xeon).", "melt and quench of the insulator on the channel with PET-MAD, 10 runs (235 atoms): 949 to 1,345 s each on 16 vCPUs (AMD EPYC, Intel Xeon).", "r²SCAN relaxation of the stack in our DFT code, 10 runs (235 atoms): 316 to 780 s each on 16 vCPUs (AMD EPYC, Intel Xeon)."]}